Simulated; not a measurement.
{"property": "capture of carriers at a defect's level", "host": "hexagonal La₂O₃", "formula": "La2O3", "space_group": "P-3m1", "defect": "Ti on a site of La", "symbol": "Ti_La", "level": "(+1/0)", "series": ["Capture at the levels of Ti_La in hexagonal La₂O₃", "Capture at the (+1/0) level of Ti_La in hexagonal La₂O₃, alone and with a neighbouring defect", "Capture at the (+1/0) level of defects on a site of La in hexagonal La₂O₃", "Capture at the (+1/0) level of Ti on a cation's site, in several hosts"], "method": "Every value is calculated by DFT, and not measured, in our plane-wave PAW DFT code. Each is under its method's name: the screened hybrid HSE06; DD-r²SCAN, which is r²SCAN with a share of 1/ε∞ = 0.225 of unscreened exact exchange; the middle-range hybrid HISS; or plain r²SCAN, whose gap is too narrow. The cell has 120 sites, on r²SCAN's lattice, with one mean-value k-point and smooth cutoffs centred on 510 eV (HSE06 and HISS) and 540 eV (DD-r²SCAN and r²SCAN). Each charge's start came from a search of many sites, shapes and spins in r²SCAN and HSE06. HSE06 relaxed those starts. To find two states that a downhill path joins, one charge's structure is then given the other charge and relaxed. Each method relaxed both states at those spins, and followed each along the line through the minima, with closed shells kept unpolarised. Lower electronic states were searched for at both minima's structures, and not at the other points. The points take a looser SCF tolerance than the default, which moved a test's energy by under 0.2 meV. Where the carrier leaves its orbital on the defect, the difference of the two curves is extended as a straight line. Levels have Kumagai and Oba's correction (Phys. Rev. B 89, 195205), and count from that method's own band edges. The ions beyond the cell are added, as a second vibration that a point charge displaces, to the relaxation energies, Huang–Rhys factors, light, barriers and cross-sections. Cross-sections follow Alkauskas, Yan and Van de Walle (Phys. Rev. B 90, 075202), on each method's anharmonic curves. All take HSE06's electron–phonon coupling with the bands within 26 meV of the edge, uncorrected for the cell's charge, and a point charge's Sommerfeld factor at HSE06's harmonic mean mass. That analysis is by our own code. There is no spin–orbit coupling, dispersion term, vibrational entropy or narrowing of the gap by vibrations.", "lab_check": {"result": "This kind missed most of the marks that were set before it was compared with measurements. Only its levels passed. The figures are HSE06's, mostly for Si, Ge and GaN, and no gate oxide or silicon nitride was checked.", "levels": "Passed in HSE06 and DD-r²SCAN, and missed in the other two. 55 of 57 were found, and missed by 0.13 eV on average (10% of the gap), and by up to 0.67. DD-r²SCAN's missed by 0.13, HISS's by 0.18 and r²SCAN's by 0.28. Differences within a host missed by 0.14 eV, which is 90% of their mean size, though those over 0.2 eV had the right sign in 93% of pairs. The only three in oxides (Ga₂O₃ and ZnO) were all about 0.4 eV too shallow (34 to 71% of their depth). HSE06's gaps of GaN and AlN are 8% too narrow, and the other hybrids' 5 to 16% too wide. Oxides' gaps may be further off.", "relaxation_energies": "Missed. 20 were too large by 0.17 eV on average (53% of the measured mean), as an offset and not a factor, and the other hybrids' were larger still. In GaN about 0.07 eV of that comes from how the measured ones are defined. Changes within a host were good to 28%, and those over 0.1 eV had the right sign in 96% of pairs. Ten phonon energies were 37% too low, largely as they leave out the ions beyond the cell.", "light": "Missed. All 16 energies were too low, by 0.45 eV on average (17%; DD-r²SCAN's missed by 12% and HISS's by 11%) and by up to 1.3 in ZnO, though changes over 0.2 eV within a host all had the right sign. Ten widths in GaN were within 11% on average, but their order was unreliable.", "cross_sections": "Missed badly. 30 of 44 got a value. The 16 that release under three times their relaxation energy were off by a median factor of 10, and by up to 10⁵. The other 14 were off by a median factor of about 6,000, and by up to 10¹⁰ or more, nearly all too low, as were all 7 at attractive centres.", "barriers": "Missed. The cross-sections' own had a value for only 11, which missed by 0.02 eV on average, or as much as their size. Of the 16 classical barriers on the curves, 8 were under 0.1 eV, and the rest were 0.12 to 2.3 eV. So a high barrier or a small cross-section here doesn't show that the real capture is slow."}, "known_error": "A random sample, of 69 levels of 25 defects, was repeated in HSE06 in a cell about twice as large, at one k-point. In gaps over 2 eV the levels moved by 0.3% of the gap on average, the relaxation energies by 1.5% of their mean and the barriers by 5% of theirs. In narrower gaps those were 1.3%, 7% and 27%, the last mostly in a few cases. Cross-sections typically moved under twofold, but at worst by over 10⁵ (in Ge). By the later, fuller set of those repeats, about one in nine distances between the minima, and one in seven Huang–Rhys factors, moved by 10% or more. Searching 26 crossings in all coordinates changed their barriers by about 20% of their mean, and lowered 5 by over 0.1 eV. In a small cell, VASP's HSE06 repeated 172 sums of the two relaxation energies to 0.3% of their mean in the wider gaps, and to 0.5% in the narrower. In one more it ended in another electronic state, and was 55% higher. A barrier that rests on an extended curve is rough. Searching 47 defects again, with three times the random moves, found a state that was over 0.1 eV lower at 5 of their 154 stable charges (3%), all in oxides.", "definitions": "Q is the mass-weighted distance along the straight line from the higher charge's minimum (x = 0) to the lower's (x = 1). A charge's relaxation energy is its energy at the other's structure above its own minimum. Its phonon energy is from the cell's curvature along Q about that minimum, and its Huang–Rhys factor counts the phonons in its relaxation. A barrier on the curves is the least classical energy at which the two states meet, with the carrier at its band's edge. Tunnelling or a crossing off the line can make a real activation energy far lower, and a repulsive centre's field adds to it. Marcus's is (released − λ)²/4λ, for the mean relaxation energy λ, where the two are within twofold. A capture is inverted if it releases more than the final charge's relaxation energy. Light's energies are vertical ones, between the level and that band's edge. They're given where they lie in the gap and both charges keep the carrier on the defect, and don't show that it glows. A width is at half height, for a Gaussian. It takes one vibration along the line for all those in the cell, and so is narrower than they would give wherever soft and stiff ones both take part. A cross-section is for direct capture by many phonons alone, into one final structure, and is the coefficient over √(3kT/m), with the density-of-states mass. It leaves out capture through excited or hydrogen-like states, other vibrations, Auger capture and light, so a real one can be far larger. The carrier is taken to be in its band, though many oxides trap holes by themselves. A host's atom between the sites, with an empty site beside it, has sometimes just swung aside by about 1 Å, with its bonds whole. A small v is a vacancy.", "notes_with_values_in_HSE06_unless_they_name_another_method": ["In this host HSE06 traps a hole with no defect, about 0.29 eV from its band's edge. So a defect binds one only by as much as its level is deeper than that.", "Some of these results are doubtful; see the notes after them."], "band_gap_eV": {"HSE06": 5.24, "DD-r²SCAN": 6.03, "HISS": 5.89, "r²SCAN": 4.23}, "level_above_valence_band_eV": {"HSE06": 4.08, "DD-r²SCAN": 4.43, "HISS": 4.25, "r²SCAN": 3.61}, "distance_between_the_minima_u½Å": {"HSE06": 2.69, "DD-r²SCAN": 2.68, "HISS": 2.68, "r²SCAN": 2.5}, "longest_move_of_an_atom_Å": {"HSE06": 0.16, "DD-r²SCAN": 0.16, "HISS": 0.16, "r²SCAN": 0.14}, "part_of_each_relaxation_energy_from_ions_beyond_the_cell_eV": 0.31, "states": [{"charge": 1, "net_spin_μB": 0, "structure_in_HSE06": "One Ti lies 0.77 Å from a 7-fold site of La, with 4 O at 1.82 to 1.83 Å.", "relaxation_energy_eV": {"HSE06": 1.49, "DD-r²SCAN": 1.53, "HISS": 1.62, "r²SCAN": 1.28}, "phonon_energy_meV": {"HSE06": 40, "DD-r²SCAN": 41, "HISS": 42, "r²SCAN": 39}, "Huang_Rhys_factor": {"HSE06": 34.0, "DD-r²SCAN": 35.0, "HISS": 36.0, "r²SCAN": 30.0}}, {"charge": 0, "net_spin_μB": 1, "structure_in_HSE06": "One Ti lies 0.65 Å from a 7-fold site of La, with 4 O at 1.91 to 2.03 Å.", "relaxation_is_a_rough_one_from_an_extended_curve_in": "HSE06 and r²SCAN", "relaxation_energy_eV": {"HSE06": 1.43, "DD-r²SCAN": 1.48, "HISS": 1.62, "r²SCAN": 1.06}, "phonon_energy_meV": {"HSE06": 35, "DD-r²SCAN": 36, "HISS": 37, "r²SCAN": 33}, "Huang_Rhys_factor": {"HSE06": 37.0, "DD-r²SCAN": 37.0, "HISS": 40.0, "r²SCAN": 28.0}}], "electron_capture": {"reaction": "Ti_La(+1) + e⁻ → Ti_La(0)", "centre": "attractive", "energy_released_eV": {"HSE06": 1.16, "DD-r²SCAN": 1.6, "HISS": 1.64, "r²SCAN": 0.61}, "barrier_rests_on_an_extended_curve_in": "HSE06, DD-r²SCAN and r²SCAN", "barrier_on_the_curves_eV": {"HSE06": 0.01, "DD-r²SCAN": 0.0, "HISS": 0.0, "r²SCAN": 0.05}, "Marcus's_barrier_eV": {"HSE06": 0.02, "DD-r²SCAN": 0.0, "HISS": 0.0, "r²SCAN": 0.07}, "emitted_light_eV": {"DD-r²SCAN": 0.12}, "absorbed_light_that_frees_the_carrier_eV": {"HSE06": 2.65, "DD-r²SCAN": 3.14, "HISS": 3.26, "r²SCAN": 1.89}, "direct_multiphonon_cross_section_at_300_K_cm²": {"HSE06": 1.1e-14, "DD-r²SCAN": 1.9e-14, "HISS": 1.9e-14, "r²SCAN": 2.7e-15}, "its_range_among_the_hybrids_in_decades": 0.2, "in_HSE06": {"coupling_eV_per_u½Å": 0.014, "coupling_taken_at": "Ti_La(0)", "Sommerfeld_factor_at_300_K": 6.4, "coefficient_at_300_K_cm³_per_s": 1.3e-07, "cross_section_cm²": {"150 K": 2.3e-14, "450 K": 7.2e-15}, "its_activation_energy_near_300_K_eV": -0.03}}, "hole_capture": {"reaction": "Ti_La(0) + h⁺ → Ti_La(+1)", "centre": "neutral", "energy_released_eV": {"HSE06": 4.08, "DD-r²SCAN": 4.43, "HISS": 4.25, "r²SCAN": 3.61}, "Marcus's_barrier_eV": {"HSE06": 1.18, "DD-r²SCAN": 1.41, "HISS": 1.07, "r²SCAN": 1.27}, "emitted_light_eV": {"HSE06": 2.59, "DD-r²SCAN": 2.89, "HISS": 2.63, "r²SCAN": 2.33}, "its_width_at_0_K_eV": {"HSE06": 0.57, "DD-r²SCAN": 0.58, "HISS": 0.6, "r²SCAN": 0.54}, "absorbed_light_that_frees_the_carrier_eV": {"DD-r²SCAN": 5.91, "HISS": 5.87}, "direct_multiphonon_cross_section_at_300_K_cm²": {"HSE06": "under 1e-24", "DD-r²SCAN": "under 1e-24", "HISS": "under 1e-24", "r²SCAN": "under 1e-24"}, "in_HSE06": {"coupling_eV_per_u½Å": 0.023, "coupling_taken_at": "Ti_La(0)", "Sommerfeld_factor_at_300_K": 1.0}}, "agreement_between_methods": {"the_level_lies": {"in the gap's upper half": "HSE06, DD-r²SCAN, HISS and r²SCAN"}, "the_lower_barrier_on_the_curves_is": {"the electron's": "HSE06, DD-r²SCAN, HISS and r²SCAN"}, "the_electron's_capture_is": {"not inverted": "HSE06 and r²SCAN", "inverted": "DD-r²SCAN and HISS"}, "the_hole's_capture_is": {"inverted": "HSE06, DD-r²SCAN, HISS and r²SCAN"}, "range_of_λ_among_the_hybrids_as_percent_of_its_mean": 10}, "atoms_in_HSE06": {"orbital_that_takes_the_carrier": "By Löwdin's projections at x = 0.5 and one k-point, which can make like atoms differ, it has 80% on Ti1 (mostly d), and 0% on the half of the atoms that is furthest from the defect.", "bonds_and_near_distances_that_change_most_Å_from_+1_to_0": ["O4–Ti1 1.829 → 2.031", "O1–Ti1 1.815 → 1.981", "La2–O4 2.683 → 2.517", "La2–O8 2.509 → 2.653", "O4–La6 2.589 → 2.460", "O4–La5 2.582 → 2.455"], "columns": "atom | place at x = 0, in Å from the defect's middle | move to x = 1, in Å | moments at x = 0 and 1, in μB | Bader charges likewise", "nearest_atoms": ["Ti1 | 0.00 0.00 0.00 | 0.05 -0.03 0.12 | 0.00 0.87 | 2.27 1.97", "O1 | 0.00 0.00 -1.81 | 0.00 0.00 -0.04 | 0.00 0.04 | -1.30 -1.38", "O2 | 0.00 -1.82 0.17 | -0.02 -0.12 -0.04 | 0.00 0.00 | -1.33 -1.39", "O3 | 1.58 0.91 0.16 | 0.09 0.07 -0.03 | 0.00 0.00 | -1.33 -1.39", "O4 | -1.58 0.91 0.16 | -0.13 0.08 -0.06 | 0.00 0.03 | -1.33 -1.41", "La1 | 2.03 1.16 -2.47 | -0.03 -0.01 0.05 | 0.00 0.01 | 2.14 2.14", "La2 | -2.03 1.16 -2.47 | 0.04 -0.02 0.08 | 0.00 0.01 | 2.14 2.13", "La3 | 0.00 -2.34 -2.49 | 0.00 0.04 0.05 | 0.00 0.01 | 2.14 2.14", "O5 | 0.00 2.61 2.35 | 0.00 -0.04 0.01 | 0.00 0.00 | -1.44 -1.45", "O6 | 2.26 -1.29 2.37 | -0.04 0.02 -0.01 | 0.00 0.00 | -1.45 -1.45", "O7 | -2.26 -1.29 2.37 | 0.04 0.01 0.00 | 0.00 0.00 | -1.45 -1.45", "La4 | 1.90 3.39 0.79 | 0.01 -0.01 -0.02 | 0.00 0.00 | 2.16 2.15", "La5 | -1.90 3.39 0.79 | 0.00 -0.05 -0.03 | 0.00 0.01 | 2.16 2.15", "La6 | -3.90 -0.05 0.80 | 0.04 0.03 -0.03 | 0.00 0.01 | 2.16 2.15", "O8 | -3.88 2.21 -3.80 | -0.05 0.03 -0.02 | 0.00 0.00 | -1.46 -1.47"]}, "curves_in_HSE06": {"columns": "x | Q in u½Å | the cell's energy in eV above its own minimum, of Ti_La(+1) | of Ti_La(0). Brackets mark a point that the curve leaves out, as one charge's electrons are changing their state there or before it, and a dash one that wasn't obtained.", "points": ["-1.25 | -3.38 | 2.618 | –", "-0.94 | -2.54 | 1.417 | –", "-0.64 | -1.72 | 0.618 | –", "-0.33 | -0.88 | 0.156 | (1.273)", "0.00 | 0.00 | 0.000 | (1.045)", "0.25 | 0.67 | 0.083 | 0.628", "0.50 | 1.35 | 0.319 | 0.278", "0.75 | 2.02 | 0.691 | 0.068", "1.00 | 2.69 | 1.181 | 0.000", "1.36 | 3.65 | 2.056 | 0.132", "1.76 | 4.75 | 3.272 | 0.586", "2.20 | 5.92 | 4.764 | 1.384", "2.67 | 7.19 | 6.579 | 2.583"]}, "host_crystal": {"primitive_cell_Å": ["3.9352 0.0000 0.0000", "-1.9676 3.4080 0.0000", "0.0000 0.0000 6.1270"], "supercell_matrix": [[2, 4, 0], [2, -2, 0], [-1, -2, -2]], "nearest_image_Å": 13.6, "means_over_directions_in_r²SCAN": {"optical_permittivity": 4.45, "static_permittivity": 26.2, "mean_longitudinal_optical_phonon_meV": 64}, "masses_of_one_band_and_valley_in_HSE06": {"electron": {"density_of_states": 1.0, "harmonic_mean": 1.0}, "hole": {"density_of_states": 2.3, "harmonic_mean": 1.9}}}, "notes_on_the_results": {"notes_with_values_in_HSE06_unless_they_name_another_method": ["In DD-r²SCAN the carrier changes its orbital on the defect between the minima. The curves keep to one orbital, so barriers beyond that change are less sure."]}, "run_times": ["HSE06 relaxation and search for lower electronic states in our DFT code, 3 runs (120 atoms): 21 to 54 s each on one H100.", "HSE06 in our DFT code: both charges' relaxations, the points of both curves, and the searches for lower electronic states (120 atoms): 306 s on one H100.", "HSE06 relaxation of the perfect supercell, and band edges in the primitive cell, in our DFT code (120 atoms): 19 s on one H200.", "HSE06 electron–phonon couplings with the band edges in our DFT code (120 atoms): 211 s on one H100.", "DD-r²SCAN in our DFT code: both charges' relaxations, the points of both curves, and the searches for lower electronic states (120 atoms): 401 s on one H100.", "DD-r²SCAN relaxation of the perfect supercell, and band edges in the primitive cell, in our DFT code (120 atoms): 19 s on one H200.", "HISS in our DFT code: both charges' relaxations, the points of both curves, and the searches for lower electronic states (120 atoms): 367 s on one H100.", "HISS relaxation of the perfect supercell, and band edges in the primitive cell, in our DFT code (120 atoms): 31 s on one H200.", "r²SCAN in our DFT code: both charges' relaxations, the points of both curves, and the searches for lower electronic states (120 atoms): 1,101 s on 32 vCPUs (AMD EPYC 9755).", "r²SCAN relaxation of the perfect supercell, and band edges in the primitive cell, in our DFT code (120 atoms): 18 s on 32 vCPUs (AMD EPYC)."]}